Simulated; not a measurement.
{"formula": "K3YOs2O9", "space_group": "P-3m1", "property": "band gap", "method": {"name": "HSE06, without phonons or spin–orbit coupling", "program": "dft", "known_error": "In our tests HSE06 left no gap in two magnets that are measured to have one of about 1 eV or more."}, "notes": ["The calculation keeps the crystal's symmetry, so it could miss a gap that needs orbitals or charges to order, or atoms to pair.", "Spin–orbit coupling, which is left out, can open a gap in a partly filled 4d or 5d shell.", "An atomic sphere holds only a third to three quarters of a 4d or 5d ion's spin.", "The remaining notes are on the crystal's structure and ground state.", "Without a U, r²SCAN can turn an insulating oxide or halide with moments into a metal.", "r²SCAN can give a metal moments that are too large, or that the real one lacks, and can choose the wrong order."], "caution": "Some of these results are doubtful; see the notes after them.", "values": {"band_gap_eV": 0.0, "sizes_of_the_largest_moments_within_atomic_spheres_μB": {"Os": 0.71}}, "structure": {"cell": {"a": 5.669, "c": 7.033}, "sites": [["K", "1a", 0, 0, 0], ["K", "2d", "1/3", "2/3", 0.3356], ["Y", "1b", 0, 0, 0.5], ["Os", "2d", "1/3", "2/3", 0.8467], ["O", "3e", 0.5, 0, 0], ["O", "6i", 0.1789, 0.8211, 0.6918]], "relaxed_in": "r²SCAN", "starting_structure": "a calculated one from the Alexandria database"}, "ground_state": {"method": "r²SCAN", "program": "dft", "energy_above_hull_meV_per_atom": 0, "band_gap_eV": 0.0, "band_gap_with_spin_orbit_eV": 0.0, "magnetic_order": "antiferromagnetic", "kind_of_order_is_decided_in_this_method": false}, "notes_on_the_results": {"notes": ["HSE06's state is the lower of two that were found with the d or f orbitals filled differently, by 3 meV per atom.", "The remaining notes are on the crystal's structure and ground state.", "The magnetic order is undecided, since the lowest states are too close to rank with confidence."]}, "run_times": {"this_property": ["HSE06 single point with band energies, 2 runs (30 atoms, 50 k-points, bands at 8 k-points, spin-polarised): 84 s to 4.6 min each on 32 vCPUs (Intel Xeon).", "PBEsol+U single point, 4 runs (30 atoms, 9 k-points, spin-polarised): 11 to 22 s each on 4 vCPUs (Intel Xeon), summing to 69 s.", "PBEsol+U search for the lowest filling of the orbitals (30 atoms, 9 k-points, spin-polarised, light settings): 3.9 min on 4 vCPUs (Intel Xeon).", "Together these used 3.5 vCPU-hours."]}}